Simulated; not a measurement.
{"formula": "Zr2AuAl3", "space_group": "R-3m", "property": "magnetic ground state among collinear orders", "method": {"name": "r²SCAN", "program": "dft", "known_error": "On metals with no moment on V to Ni or in an f shell in our tests, it told rightly whether a magnet has a net moment or is an antiferromagnet in 4 of 7, gave moments to 7 of 18 that have no magnetic order, and made weak magnets' moments several times too large. Its competing phases and elements may have used any of our builds. Put on one zero, their energies agreed within 0.13 meV per atom in nine of ten, but about one magnetic run in fifty ended in another state."}, "notes": ["The moments are spins alone, and a site's is that within a sphere whose radius is about 0.4 of its atom's shortest bond.", "The values with spin–orbit coupling rest on a further run, with no atom moved and the spins started along c. All the others leave it out.", "The polarisation is averaged over about 0.1 eV."], "caution": "Some of these results are doubtful; see the notes after them.", "structure": {"cell": {"a": 5.347, "c": 12.855}, "sites": [["Zr", "6c", 0, 0, 0.3765], ["Au", "3a", 0, 0, 0], ["Al", "9d", 0.5, 0, 0.5]], "relaxed_in": "r²SCAN", "starting_structure": "a calculated one from the Alexandria database"}, "values": {"magnetic_order": "ferromagnetic", "kind_of_order_is_decided_in_this_method": false, "net_moment_μB_per_formula_unit": 0.76, "magnetisation_T": 0.083, "site_moments_μB": {"Zr": 0.26}, "spin_polarisation_at_fermi_level_percent": 2, "with_spin_orbit": {"sizes_of_spin_moments_μB": {"Zr": 0.28}, "net_spin_moment_μB_per_formula_unit": 0.81}, "without_it_on_the_same_k_points": {"sizes_of_spin_moments_μB": {"Zr": 0.29}, "net_spin_moment_μB_per_formula_unit": 0.84}, "list_of_orders": [{"order": "parallel spins", "energy_meV_per_magnetic_atom": 0}, {"order": "spins opposed in 1/3 of the Zr–Zr pairs at 3.28 Å", "energy_meV_per_magnetic_atom": 2.6}, {"order": "no moments", "energy_meV_per_magnetic_atom": 12.8}]}, "ground_state": {"method": "r²SCAN", "program": "dft", "energy_above_hull_meV_per_atom": 0}, "notes_on_the_results": {"notes": ["By their coarse meshes of k-points, the list's energies can be several meV off.", "The magnetic order is undecided, since the lowest states are too close to rank with confidence. One of them has opposed spins and no net moment, and the values are for another. DFT often gives a metal weak moments that the real one lacks, so this one's may not be real.", "This is the lowest state found from nine collinear starts. The list's distances and energies, per Zr, are from rougher runs with fewer k-points, on the structure relaxed from parallel spins. With the two compared states relaxed and with the full k-points, the best other state lies 2.1 meV per Zr higher."]}}